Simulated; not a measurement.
{"formula": "MoMnNi2P4", "space_group": "Pmm2", "property": "plasma frequency and Fermi velocity", "method": {"name": "r²SCAN", "program": "The DFT code and BoltzTraP2 26.3.1", "known_error": "In our tests on 28 metals, its plasma frequencies missed the measured ones by 13% in the median and were mostly too high, most of all in the magnets Fe and FeSn, at 1.7 and 2.6 times the measured."}, "notes": ["BoltzTraP2 interpolated the bands from 620 irreducible k-points. The sums over the Fermi surface are at 300 K, without spin–orbit coupling. The plasma frequency is Drude's, unscreened. All electrons are taken to have one mean free path λ, which isn't calculated. Correlations that make electrons heavier are left out.", "These are the figures of the magnetic order that is given, and can change much with that order.", "The remaining notes are on the crystal's structure and ground state.", "r²SCAN can give a metal moments that are too large, or that the real one lacks, and can choose the wrong order."], "structure": {"cell": {"a": 3.329, "b": 10.843, "c": 5.753}, "sites": [["Mo", "1a", 0, 0, 0], ["Mo", "1c", 0.5, 0, 0.496], ["Mn", "1b", 0, 0.5, 0.0219], ["Mn", "1d", 0.5, 0.5, 0.4727], ["Ni", "2g", 0, 0.255, 0.9898], ["Ni", "2h", 0.5, 0.2567, 0.5054], ["P", "2g", 0, 0.1442, 0.3324], ["P", "2g", 0, 0.3876, 0.6652], ["P", "2h", 0.5, 0.1407, 0.8304], ["P", "2h", 0.5, 0.366, 0.1637]], "relaxed_in": "r²SCAN", "starting_structure": "a calculated one from the Open Quantum Materials Database"}, "values": {"plasma_frequency_eV": 2.28, "rms_fermi_velocity_1e5_m_per_s": 3.02, "resistivity_times_mean_free_path_1e-16_ohm_m2": 30.2, "lowest_plasma_frequency_eV": 1.94, "highest_plasma_frequency_eV": 2.79, "resistivity_times_mean_free_path_along_best_axis_1e-16_ohm_m2": 20.2, "resistivity_times_mean_free_path_along_worst_axis_1e-16_ohm_m2": 42.1}, "ground_state": {"method": "r²SCAN", "program": "dft", "energy_above_hull_meV_per_atom": 54, "magnetic_order": "antiferromagnetic"}, "notes_on_the_results": {"notes": ["The plasma frequency is 2.79 eV along a, 2.02 along b and 1.94 along c, with a root mean square of 2.28. On their own k-mesh, these sums have 0.28 states per eV and atom at the Fermi level.", "The resistivity times λ is 20.2 × 10⁻¹⁶ Ω m² along a, 38.3 along b and 42.1 along c, with a harmonic mean of 30.2.", "The remaining notes are on the crystal's structure and ground state.", "The crystal's relaxation began in space group P-6m2 with 8 atoms in the primitive cell, and didn't keep that symmetry.", "Against the structure on which the magnetic orders were first compared, the lowest one's relaxation shifts atoms by up to 0.14 Å."]}, "run_times": {"this_property": ["r²SCAN single point with band energies, 12 runs (32 atoms, 512 k-points, spin-polarised): from 3.0 min (bands at 45 k-points) to 6.0 min (bands at 207 k-points) on 16 vCPUs, summing to 61 min.", "BoltzTraP2, band interpolation and Boltzmann transport, 4 runs (32 atoms, 20 bands): from 3 s (45 irreducible k-points) to 8 s (620 irreducible k-points) on 4 vCPUs (AMD EPYC), summing to 20 s.", "Together these used 16 vCPU-hours."]}}